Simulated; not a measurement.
{"material": "amorphous La₂O₃", "defect": "interstitial F", "method": "These results are calculated by density functional theory, in the hybrid HSE06 unless a key names another functional. The film is modelled by 6 periodic cells, with no surface, which were chosen from 9 for a low energy and a wide gap. First the learned potential PET-MAD-S 1.6 quenched them from the melt at about 400 K/ps, with springs to keep hot anions from pairing. r²SCAN then aged each by keeping whichever of over 100 local disturbances lowered it, and r²SCAN+rVV10 relaxed it to zero stress. Plain r²SCAN then relaxed its atoms once more. Each site is a random hollow of a cell. The film only relaxes about the defect, and isn't melted or annealed with it, so an impurity that was there during growth may be bonded otherwise. The search can move the defect by a bond or more, and to another place at each charge. Our plane-wave PAW DFT code relaxed each charge at fixed volume and spin, first in r²SCAN (500 eV) from distorted starts and from the neighbouring charges' structures, and then in HSE06 (450 eV) from the best of those, at Γ. Spin–orbit coupling and zero-point motion are left out. Charged cells have Kumagai and Oba's correction, and vertical levels that of Gake et al., both in our own code, with the film's dielectric constants from perturbation theory in r²SCAN, at Γ in one to three of its cells.", "known_error": "In our tests, mostly on vacancies, H and main-group guests in oxides and nitrides, a site's thermodynamic level in HSE06 moved by 0.05 eV in VASP at the same structures (root mean square), by 0.2 in a cell four times as large, and by 0.2 with 60% more starts, which moved a mean of six sites by 0.1. Most hardly moved, and a few by 1 eV or more. Those starts moved HSE06's vertical levels by 0.4 eV, and formation energies in both HSE06 and r²SCAN by 0.2, apart from two sites in Si₃N₄. Where we compared them, HSE06's gaps of such cells lay from about 1.5 eV under measured ones (SiO₂ and AlN) to about 1 over (Nb₂O₅), so whether a level near an edge is in a real film's gap isn't settled.", "check_against_measurements": "In HSE06, eleven vertical levels in amorphous oxides were 0.9 eV from measured absorption, photoemission and detrapping energies (root mean square), which misses our bar of 0.6, though an absorption also has the attraction that these leave out. The error in a change was 1.2 eV, against 2.1 for predicting none. HSE06's thermodynamic levels in two silicate glasses failed against redox potentials in melts: under 80% of pairs were in order, and changes were worse than predicting none. A melt compensates each charge and these cells don't, and the errors follow the defect's charge, by about 1 eV for each unit.", "definitions": "A level is the Fermi level at which two relaxed charges are equal in energy, whatever barrier lies between them. A vertical level keeps the atoms of its first charge, and has no attraction between electron and hole. Each method's edges are its own highest filled and lowest empty levels of the same cell with nothing added. They can be tail states, and they and the film's own traps can lie on the miscoordinated atoms that a fast quench leaves. U is the level at which a charge gains an electron less that at which it loses one. It is given only at sites where every carrier is on or beside the defect, so its mean needn't be the difference of the mean levels. A carrier counts as spread if under about half of it lies in a sphere of 15 atoms' volume. So small a cell can't hold a shallow, hydrogen-like state. A state with no unpaired electron is spin-restricted. Each method has its own state of each charge, which is the lowest that it found, except that one with a spread carrier has to be 0.7 eV lower to count, and one with a carrier trapped elsewhere 0.5 eV. Charges that weren't tried can be lower, as the film itself can trap further carriers. A bond is any contact within 0.45 Å of the covalent radii's sum that no third atom bridges at over 80°. Formation energies have the Fermi level at the method's own valence edge, and exchange atoms with F₂ molecules. They leave out what the glass itself gained, where undoing the defect shows a gain. An atom's spin or share is that in its Voronoi cell.", "charges_tried": ["0", "−1"], "site": "5 of 6", "place_angstrom": [12.42, 9.26, 11.2], "the_host_cells_atoms_by_number_of_bonds_in_r2scan": {"La": {"5": 8, "6": 17, "7": 15, "8": 2}, "O": {"3": 3, "4": 47, "5": 12, "6": 1}}, "structure_before_relaxing_made_from_the_r2scan_host": {"lattice_angstrom": [[12.421, 0.421, 0.186], [0.425, 12.312, 0.241], [0.185, 0.238, 12.143]], "positions_angstrom": {"La1": [4.16, 7.69, 5.84], "La2": [9.65, 11.9, 9.86], "La3": [10.95, 7.91, 4.19], "La4": [7.41, 8.99, 4.88], "La5": [1.46, 9.87, 4.12], "La6": [0.98, 8.54, 7.6], "La7": [1.62, 6.64, 2.17], "La8": [3.49, 9.17, 10.96], "La9": [10.35, 8.55, 9.67], "La10": [2.48, 11.75, 0.96], "La11": [3.89, 10.97, 7.68], "La12": [0.43, 1.17, 6.45], "La13": [2.88, 1.97, 9.9], "La14": [11.09, 0.85, 3.43], "La15": [5.96, 11.67, 10.76], "La16": [8.38, 11.49, 2.75], "La17": [4.83, 6.02, 12.04], "La18": [8.47, 5.75, 6.68], "La19": [6.52, 2.39, 9.13], "La20": [6.88, 8.6, 8.55], "La21": [10.77, 6.17, 0.32], "La22": [4.8, 8.68, 2.32], "La23": [4.47, 5.54, 8.35], "La24": [11.04, 4.44, 4.1], "La25": [4.81, 12.5, 3.65], "La26": [1.34, 4.95, 6.2], "La27": [11.62, 10.38, 1.04], "La28": [1.58, 5.58, 10.2], "La29": [1.01, 11.6, 9.94], "La30": [7.2, 2.44, 3.92], "La31": [7.65, 8.65, 12.23], "La32": [7.83, 6.08, 2.73], "La33": [10.48, 10.85, 6.29], "La34": [9.29, 2.31, 6.63], "La35": [1.57, 3.12, 1.08], "La36": [8.09, 5.39, 10.48], "La37": [11.13, 4.41, 8.86], "La38": [4.08, 2.4, 6.28], "La39": [5.24, 2.47, 0.69], "La40": [7.07, 12.0, 6.69], "La41": [11.02, 2.14, 12.18], "La42": [4.62, 4.96, 3.65], "O43": [3.0, 7.71, 3.79], "O44": [6.21, 4.19, 10.94], "O45": [0.93, 1.55, 11.61], "O46": [8.65, 6.51, 12.48], "O47": [6.22, 6.57, 7.38], "O48": [10.91, 5.13, 6.61], "O49": [0.17, 11.58, 5.33], "O50": [8.94, 6.93, 8.77], "O51": [10.26, 6.12, 2.58], "O52": [5.58, 9.43, 6.55], "O53": [8.47, 3.92, 8.38], "O54": [4.4, 3.28, 8.46], "O55": [2.92, 3.92, 11.28], "O56": [3.86, 4.99, 5.91], "O57": [12.84, 6.0, 4.26], "O58": [6.54, 7.21, 10.6], "O59": [2.16, 9.82, 9.03], "O60": [6.74, 2.1, 6.32], "O61": [6.37, 0.97, 2.03], "O62": [1.81, 2.81, 5.64], "O63": [5.86, 7.16, 4.21], "O64": [1.36, 10.24, 11.85], "O65": [5.23, 9.75, 0.22], "O66": [5.13, 9.86, 9.39], "O67": [8.86, 0.67, 4.42], "O68": [4.46, 12.48, 5.9], "O69": [12.52, 8.84, 2.68], "O70": [11.47, 10.37, 8.65], "O71": [3.43, 11.86, 10.85], "O72": [0.65, 5.27, 0.39], "O73": [5.96, 6.87, 1.39], "O74": [3.56, 6.82, 10.21], "O75": [2.58, 9.47, 6.21], "O76": [9.76, 10.01, 4.17], "O77": [1.96, 0.55, 8.1], "O78": [4.83, 2.62, 4.08], "O79": [1.05, 4.01, 8.54], "O80": [11.15, 2.11, 8.19], "O81": [6.52, 4.14, 2.39], "O82": [6.75, 11.35, 4.43], "O83": [8.04, 13.15, 10.68], "O84": [10.39, 4.28, 11.19], "O85": [0.61, 11.32, 2.32], "O86": [4.95, 1.61, 10.93], "O87": [12.11, 9.07, 5.85], "O88": [11.63, 2.87, 2.13], "O89": [8.2, 9.97, 10.22], "O90": [8.64, 4.17, 4.69], "O91": [7.45, 9.22, 2.36], "O92": [10.29, 12.47, 1.75], "O93": [10.29, 8.6, -0.15], "O94": [3.28, 4.7, 1.86], "O95": [2.38, 6.64, 7.57], "O96": [11.16, 2.42, 5.19], "O97": [3.21, 1.4, 1.52], "O98": [11.44, 12.35, 11.29], "O99": [5.79, 12.6, 8.54], "O100": [9.22, 12.53, 7.67], "O101": [3.27, 7.61, 0.82], "O102": [3.46, 10.71, 2.91], "O103": [8.82, 7.14, 4.86], "O104": [11.84, 6.82, 9.96], "O105": [8.43, 9.8, 6.94], "F106": [12.42, 9.26, 11.2]}}, "gap_in_hse06_ev": 4.7, "gap_in_r2scan_ev": 3.69, "levels": [{"charges": "0/−1", "above_valence_edge_in_hse06_ev": 0.92, "below_conduction_edge_in_hse06_ev": 3.77, "above_valence_edge_in_r2scan_ev": 0.32, "notes_on_hse06": ["Here a carrier lies mainly on the film's atoms beyond the defect's first neighbours at charge 0, in a trap that the film has anyway or that the defect made."]}], "gained_by_the_glass_itself_in_hse06_ev": 0.14, "gained_by_the_glass_itself_in_r2scan_ev": 0.01, "states_in_hse06": [{"charge": "0", "unpaired_electrons": 1, "carriers": "some trapped elsewhere in the film", "lowest_of_the_charges_tried_at_fermi_levels": "below 0.92 eV", "formation_energy_in_hse06_ev": -3.23, "formation_energy_in_r2scan_ev": -3.52, "bonds_of_the_added_F": "La at 2.45, La at 2.59, La at 2.62, La at 2.75 Å", "atoms_with_most_spin": [{"atom": "O71", "spin": 0.59, "from_the_added_atom_angstrom": 4.9, "bonds": "La at 2.43, La at 2.45, La at 2.59, La at 2.69, La at 3.05, La at 3.15 Å"}, {"atom": "O77", "spin": 0.37, "from_the_added_atom_angstrom": 5.7, "bonds": "La at 2.45, La at 2.45, La at 2.46, La at 2.64, La at 2.91 Å"}], "unpaired_electrons_tried_in_either_method": [1], "starts": {"HSE06": 2, "r²SCAN": 21}, "largest_force_ev_per_angstrom": 0.016, "relaxed_positions_of_atoms_that_moved_over_0.15_angstrom": {"La1": [4.0, 7.71, 5.65], "La2": [9.62, 11.48, 9.95], "La3": [10.89, 7.95, 4.04], "La8": [3.21, 9.12, 10.72], "La9": [10.67, 8.11, 10.0], "La10": [2.63, 11.72, 0.85], "La11": [3.89, 10.94, 7.51], "La12": [0.73, 0.99, 6.19], "La13": [2.94, 2.28, 9.93], "La15": [5.86, 11.63, 10.54], "La17": [4.99, 6.07, 11.88], "La18": [8.66, 5.73, 6.78], "La21": [10.79, 5.26, 0.53], "La22": [4.74, 8.74, 2.07], "La23": [4.44, 5.58, 8.16], "La27": [11.69, 10.47, 0.89], "La28": [1.61, 5.66, 10.4], "La29": [0.98, 11.94, 9.78], "La30": [7.26, 2.44, 4.09], "La31": [7.89, 8.68, 12.16], "La32": [7.69, 6.14, 2.91], "La33": [10.47, 10.65, 6.33], "La34": [9.55, 2.19, 6.71], "La36": [8.24, 5.4, 10.35], "La37": [11.38, 4.08, 8.99], "La38": [4.02, 2.28, 6.42], "La40": [7.33, 12.05, 6.8], "La41": [11.04, 1.94, 12.24], "La42": [4.55, 4.79, 3.76], "O43": [2.98, 7.87, 3.59], "O44": [6.44, 4.15, 11.07], "O46": [9.3, 6.87, 11.85], "O47": [6.44, 6.37, 7.48], "O48": [11.18, 5.0, 6.81], "O49": [0.07, 11.48, 5.23], "O50": [9.04, 7.04, 8.74], "O51": [10.05, 6.0, 2.62], "O52": [5.47, 9.25, 6.5], "O53": [8.77, 3.86, 8.42], "O54": [4.56, 3.33, 8.48], "O55": [3.12, 4.05, 11.49], "O59": [2.03, 10.19, 8.74], "O60": [7.04, 2.09, 6.51], "O64": [1.44, 10.5, 11.7], "O65": [4.42, 10.18, 0.11], "O66": [4.95, 9.77, 9.31], "O68": [3.61, 12.58, 5.71], "O70": [11.21, 9.95, 8.55], "O71": [3.33, 12.15, 10.36], "O72": [0.63, 5.17, 0.5], "O73": [6.2, 6.96, 1.24], "O74": [3.69, 6.77, 10.06], "O75": [2.55, 9.49, 6.04], "O76": [9.59, 9.93, 4.18], "O77": [2.21, 0.78, 8.14], "O78": [4.91, 2.51, 4.32], "O79": [1.33, 4.06, 8.76], "O80": [11.63, 1.84, 8.17], "O81": [6.54, 4.18, 2.6], "O82": [6.69, 11.47, 4.61], "O83": [7.96, 12.94, 10.37], "O84": [10.15, 3.8, 11.26], "O85": [0.69, 11.48, 2.21], "O87": [12.09, 8.99, 5.7], "O88": [11.53, 3.08, 2.07], "O89": [7.74, 10.03, 10.24], "O90": [8.8, 4.08, 4.91], "O91": [7.19, 9.49, 2.21], "O93": [10.0, 9.41, -0.41], "O94": [3.08, 4.69, 2.14], "O95": [2.33, 6.77, 7.36], "O96": [11.38, 2.38, 5.16], "O99": [5.67, 12.59, 8.27], "O100": [9.5, 12.39, 7.7], "O101": [3.28, 7.49, 0.63], "O104": [11.67, 6.05, 10.33], "O105": [8.26, 9.83, 6.91], "F106": [13.23, 8.37, 10.22]}}, {"charge": "−1", "unpaired_electrons": 0, "lowest_of_the_charges_tried_at_fermi_levels": "above 0.92 eV", "formation_energy_in_hse06_ev": -2.31, "formation_energy_in_r2scan_ev": -3.2, "correction_included_in_hse06_ev": 0.02, "bonds_of_the_added_F": "La at 2.46, La at 2.58, La at 2.60, La at 2.81 Å", "unpaired_electrons_tried_in_either_method": [0], "starts": {"HSE06": 1, "r²SCAN": 10}, "largest_force_ev_per_angstrom": 0.014, "relaxed_positions_of_atoms_that_moved_over_0.15_angstrom": {"La1": [4.02, 7.72, 5.72], "La2": [9.67, 11.46, 9.96], "La8": [3.25, 9.12, 10.79], "La9": [10.66, 8.1, 10.04], "La10": [2.71, 11.65, 0.9], "La12": [0.7, 1.02, 6.21], "La13": [3.03, 2.15, 9.95], "La15": [5.85, 11.62, 10.63], "La17": [5.0, 6.06, 11.93], "La18": [8.64, 5.74, 6.8], "La19": [6.67, 2.41, 9.16], "La21": [10.79, 5.26, 0.55], "La22": [4.77, 8.68, 2.16], "La23": [4.44, 5.57, 8.2], "La26": [1.22, 5.03, 6.26], "La27": [11.72, 10.46, 0.92], "La28": [1.61, 5.63, 10.39], "La29": [1.14, 12.02, 9.89], "La30": [7.24, 2.42, 4.13], "La31": [7.88, 8.68, 12.21], "La32": [7.69, 6.08, 2.99], "La33": [10.48, 10.63, 6.35], "La34": [9.54, 2.17, 6.74], "La36": [8.23, 5.41, 10.38], "La37": [11.36, 4.1, 8.98], "La38": [3.9, 2.3, 6.45], "La40": [7.31, 12.03, 6.87], "La41": [11.01, 1.94, 12.23], "La42": [4.52, 4.77, 3.79], "O43": [2.97, 7.8, 3.67], "O44": [6.44, 4.18, 11.12], "O45": [0.9, 1.71, 11.51], "O46": [9.31, 6.88, 11.86], "O47": [6.4, 6.39, 7.5], "O48": [11.13, 5.02, 6.79], "O49": [0.05, 11.46, 5.25], "O51": [10.04, 6.0, 2.63], "O52": [5.48, 9.3, 6.53], "O53": [8.76, 3.88, 8.44], "O54": [4.57, 3.32, 8.5], "O55": [3.1, 4.01, 11.46], "O59": [2.07, 10.24, 8.81], "O60": [7.08, 2.06, 6.55], "O61": [6.45, 1.03, 2.15], "O64": [1.47, 10.43, 11.77], "O65": [4.59, 10.03, 0.21], "O66": [4.96, 9.81, 9.35], "O68": [3.61, 12.58, 5.7], "O70": [11.2, 9.9, 8.56], "O71": [3.4, 12.16, 10.74], "O72": [0.63, 5.15, 0.51], "O73": [6.23, 6.92, 1.29], "O74": [3.68, 6.77, 10.1], "O76": [9.61, 9.93, 4.21], "O77": [2.16, 0.93, 8.03], "O78": [4.89, 2.5, 4.37], "O79": [1.28, 4.14, 8.66], "O80": [11.55, 1.89, 8.17], "O81": [6.49, 4.14, 2.61], "O82": [6.72, 11.5, 4.67], "O83": [8.01, 12.93, 10.35], "O84": [10.11, 3.82, 11.29], "O85": [0.71, 11.45, 2.26], "O86": [5.14, 1.64, 10.93], "O88": [11.52, 3.06, 2.07], "O89": [7.76, 10.01, 10.27], "O90": [8.73, 4.15, 4.86], "O91": [7.22, 9.46, 2.3], "O93": [10.01, 9.41, -0.38], "O94": [3.11, 4.65, 2.12], "O95": [2.36, 6.81, 7.39], "O96": [11.3, 2.38, 5.16], "O99": [5.64, 12.62, 8.34], "O100": [9.51, 12.36, 7.7], "O101": [3.29, 7.47, 0.69], "O104": [11.67, 6.04, 10.37], "O105": [8.26, 9.82, 6.94], "F106": [13.25, 8.35, 10.23]}}]}